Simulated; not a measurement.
{"formula": "Mg4AuGa3", "space_group": "P4/mmm", "property": "Mössbauer parameters", "of": {"nucleus": "197Au"}, "method": {"name": "r²SCAN", "program": "dft", "known_error": "Those of linear gold(I) were 11 to 38% too small, and those of square-planar gold(III) up to 1.9 mm/s off, most of all where the measured one is near zero."}, "notes": ["Spin–orbit coupling is left out, which can move the gradients at and beside Au. In our tests it moved some heavy elements' by next to nothing, and Bi's in Bi₂Se₃ by over half.", "The line was fitted to shifts from −1.47 to +2.45 mm/s, so one outside that range may be further off."], "structure": {"cell": {"a": 4.59, "c": 6.927}, "sites": [["Mg", "4i", 0, 0.5, 0.2432], ["Au", "1a", 0, 0, 0], ["Ga", "1b", 0, 0, 0.5], ["Ga", "1c", 0.5, 0.5, 0], ["Ga", "1d", 0.5, 0.5, 0.5]], "relaxed_in": "r²SCAN", "starting_structure": "a calculated one from the Alexandria database"}, "values": {"sites": {"Au": {"isomer_shift_mm_per_s": null, "quadrupole_splitting_mm_per_s": 0.29, "Vzz_1e21_V_per_m2": 2.69, "asymmetry": 0, "Vzz_axis": "along c"}}}, "ground_state": {"method": "r²SCAN", "program": "dft", "energy_above_hull_meV_per_atom": 48, "magnetic_order": "none"}, "notes_on_the_results": {"notes": ["The parameters are for atoms at rest. Velocities are for the γ ray of 77.3 keV. The splitting has the sign of eQVzz, for the ground level's tabulated quadrupole moment Q of +547 mb (Stone, IAEA, INDC(NDS)-0833, 2021).", "At Au the isomer shift comes out as +4.72 mm/s.", "At Au, a coarser mesh of k-points changes the quadrupole splitting by 0.06 mm/s.", "By Löwdin's projections in the DFT code, Au's d orbitals hold 9.76 electrons, and dxy + dx²−y² − (dxz + dyz)/2 − dz² is 0.00, with z along the axis of Vzz. These counts move charge from anions to cations, so they compare only between sites with like neighbours, and to about 0.03 electron. A positive imbalance makes Vzz more positive, but uneven p orbitals, which aren't counted, often outweigh it.", "The isomer shift is against a source in Pt, from the density at the nucleus by a straight line that is fitted to the measured shifts of 12 sites. It misses those by nearly a fifth of their range, so the shift isn't given as a value."]}, "run_times": {"this_property": ["r²SCAN single point with electric field gradients (8 atoms, 2,592 k-points): 47 s on 4 vCPUs (Intel Xeon).", "r²SCAN single point with electric field gradients on a coarser k-mesh as a check (8 atoms, 1,280 k-points): 17 s on 4 vCPUs (Intel Xeon).", "r²SCAN single point (8 atoms, 640 k-points): 16 s on 4 vCPUs (AMD EPYC).", "Together these used 5.3 vCPU-minutes."]}}